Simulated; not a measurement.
{"formula": "Ba2Ru7O18", "space_group": "P-1", "property": "refractive index and optical absorption", "method": {"name": "r²SCAN by independent particles, moved to HSE06's gap, without excitons, local fields, phonons or spin–orbit coupling", "program": "dft", "known_error": "We have no test on magnets, and in our tests on 54 other crystals with direct gaps over 1.2 eV, it missed the refractive index measured below the gap by 3% on average."}, "notes": ["The onsets share the error of HSE06's gap. In our one test on a magnet of a 4d or 5d metal HSE06's gap was about 2 eV wider than the measured one, and in 44 magnetic insulators of 3d metals it missed by 0.7 eV on average.", "The remaining notes are on the crystal's structure and ground state.", "A non-collinear magnetic order, of which none was calculated, may be lower.", "r²SCAN can choose the wrong magnetic order, or give one to a crystal that really has none."], "caution": "Some of these results are doubtful; see the notes after them.", "values": {"refractive_index_at_long_wavelengths": 3.69, "electronic_permittivity": 13.6, "refractive_index_at_589_nm": 3.68, "refractive_index_at_589_nm_by_polarisation": {"nearly perpendicular to the bc plane": 3.05, "at 3° from b": 3.76, "nearly perpendicular to the ab plane": 4.17}, "birefringence_at_long_wavelengths": 0.333, "birefringence_at_589_nm": 1.122, "abbe_number": null, "onset_of_direct_absorption_at_1_per_μm_eV": 1.19, "onset_above_band_gap_eV": 0.05, "onset_of_direct_absorption_at_10_per_μm_eV": 1.22, "direct_absorption_at_589_nm_per_μm": 40, "efficiency_of_an_ideal_solar_cell_0.5_μm_thick_by_direct_absorption_percent": 31.6}, "structure": {"cell": {"a": 6.775, "b": 7.16, "c": 7.507, "alpha": 93.48, "beta": 94.39, "gamma": 115.28}, "sites": [["Ba", "2i", 0.3193, 0.691, 0.1255], ["Ru", "1a", 0, 0, 0], ["Ru", "2i", 0.176, 0.3841, 0.6998], ["Ru", "2i", 0.1973, 0.8772, 0.6823], ["Ru", "2i", 0.3917, 0.2775, 0.3822], ["O", "2i", 0.0849, 0.2675, 0.9146], ["O", "2i", 0.0868, 0.7688, 0.4459], ["O", "2i", 0.1, 0.1297, 0.2529], ["O", "2i", 0.0999, 0.6011, 0.7702], ["O", "2i", 0.2727, 0.9943, 0.9276], ["O", "2i", 0.2902, 0.1738, 0.612], ["O", "2i", 0.3169, 0.512, 0.4854], ["O", "2i", 0.4801, 0.5605, 0.81], ["O", "2i", 0.4927, 0.9129, 0.6673]], "relaxed_in": "r²SCAN", "starting_structure": "a calculated one from the Materials Project"}, "ground_state": {"method": "r²SCAN", "program": "dft", "energy_above_hull_meV_per_atom": 0, "magnetic_order": "antiferromagnetic"}, "notes_on_the_results": {"notes": ["Every transition is moved up by 0.95 eV, which makes the least direct gap 1.19 eV, as in HSE06. The band gap in HSE06 is 1.14 eV, and without phonons nothing is absorbed between the two.", "The transition across r²SCAN's least direct gap is weak: its Kane energy 2|p|²/m is 0.01 eV, as a mean over polarisations. No transition at that point up to 3.0 eV higher has a mean Kane energy of 1 eV. But absorption is strong just above that gap, so the transition across the least direct gap doesn't describe the edge.", "Up to 8 eV, the mean ε₂, smoothed, has peaks of 15 at 2.3 eV and 6.5 at 4.5 eV.", "Light of 589 nm lies above the direct gap, so the index there is the real part of a complex one, which we haven't tested and which can change fast with the wavelength. The mean index doesn't rise from 656 nm to 486, where it is 3.81 and 2.89, so it has no Abbe number.", "Sunlight (AM1.5G) offers 42.7 mA/cm² above the band gap of 1.14 eV, of which a film 500 nm thick on a mirror, with no reflection at its front, absorbs 40.4. With only the radiative loss of a perfect absorber with that gap, a film's efficiency would be 31.6%. That is as uncertain as the absorption near the edge.", "The shift exceeds the gap that it corrects, so the strength of the absorption near the edge is uncertain. Where that absorption is strong, the index is uncertain too, even at long wavelengths. In a magnet one shift for all transitions is crude, and those within an ion's own shell, which colour many such crystals, are missing.", "HSE06 can hold up moments and open a false gap in a compound of a 4d or 5d metal that is really a metal, as many ruthenates and molybdates are.", "The remaining notes are on the crystal's structure and ground state.", "Against the structure on which the magnetic orders were first compared, the lowest one's relaxation shifts atoms by up to 0.07 Å.", "Without a U, the gap in r²SCAN of a compound with moments on an open d shell can be several times too narrow.", "The ground state leaves out spin–orbit coupling, which is strong on Ru, and can change or remove the moments, and with them the order and any gap."]}, "run_times": {"this_property": ["HSE06 single point with band energies (54 atoms, 12 k-points, bands at 5 k-points, spin-polarised): 20 min on 32 vCPUs (Intel Xeon).", "r²SCAN single point with independent-particle optics, 2 runs (54 atoms, 90 k-points, spin-polarised): 4.0 min (1 k-point for the optics, 151 empty bands) and 2.0 h (237 empty bands) on 16 vCPUs (AMD EPYC).", "Together these used 44 vCPU-hours."]}}